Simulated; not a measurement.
{"formula": "Ba2SrPt2", "space_group": "P4/mbm", "property": "Bader charges", "method": {"name": "r²SCAN, with Bader's analysis of the density", "program": "our DFT code", "known_error": "In our tests on over 100 crystals, our DFT code's and VASP's mean charges of an element differed by 0.01 e in the median, and by about 0.3 e at most, in perchlorates, where our DFT code's match a calculation with all the electrons."}, "notes": ["A Bader charge is not an oxidation state: in a salt it's usually smaller, and in an alloy it also counts how the atoms share the space.", "Our own script averages the atoms' charges, and gives any maximum of the density on a bond between two like atoms of a non-metal or metalloid to those atoms.", "Electrons between the atoms, as in an electride, count as an atom's unless the density has a maximum there.", "The values leave out spin–orbit coupling."], "values": {"mean_charges_e": {"Ba": 1.14, "Sr": 0.9, "Pt": -1.59}, "mean_basin_volumes_Å3": {"Ba": 28.0, "Sr": 28.5, "Pt": 37.6}}, "structure": {"cell": {"a": 8.504, "c": 4.419}, "sites": [["Ba", "4g", 0.1503, 0.6503, 0], ["Sr", "2b", 0, 0, 0.5], ["Pt", "4h", 0.3474, 0.8474, 0.5]], "relaxed_in": "r²SCAN", "starting_structure": "a calculated one from the Alexandria database"}, "ground_state": {"method": "r²SCAN", "program": "our DFT code", "energy_above_hull_meV_per_atom": 60, "magnetic_order": "none"}, "run_times": {"this_property": ["Our DFT code, r²SCAN single point with Bader charges (10 atoms, 256 k-points): 41 s on 4 vCPUs (Intel Xeon)."]}}